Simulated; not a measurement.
{"reaction": "[Au(H₂O)₄]³⁺ + C₃H₂O₄²⁻ ⇌ [Au(C₃H₃O₄)(OH)(H₂O)₂]⁺ + H₂O", "what": "Binding of C₃H₂O₄²⁻, to give Au(III) with 1 × malonate, at a net charge of +1", "ligand": {"name": "malonate", "as_a_neutral_molecule": "C₃H₄O₄", "SMILES_without_its_movable_protons,_and_with_its_donors_numbered": "[O-:1]C(=[O:2])CC([O-:3])=[O:4]"}, "about": "An equilibrium in water at 25 °C and infinite dilution, of the sort that decides what wet etches, cleans and polishes dissolve and keep in solution. A complex here has one central atom, and is given in its lowest form found, with whatever number of bound waters that has. Ions and ligands are crossed to fill series, so many of these species would really precipitate, polymerise or react further, or form too slowly to be seen, and none of that is considered.", "series": ["Binding of C₃H₂O₄²⁻, to give M(III) with 1 × malonate, at a net charge of +1", "Binding of L, with a charge of −2, to give Au(III) with 1 × L, at a net charge of +1", "Binding of C₃H₂O₄²⁻, to give Au(III) with n × malonate, at a net charge of +3 − 2n"], "method": {"solvent": "There are two models of the water, both inside a continuum. The fuller one gives each solute 12 explicit outer waters, beyond any that are bound to its centre. The other has no outer waters. The continuum has no hydrogen bonds, and hydrates small or highly charged ions too weakly, so without outer waters a reaction that neutralises charge is often too favourable by many powers of ten.", "structures": "The learned potential OrbMol-v2, with a cheap continuum and corrections from DFT, searched the number of bound waters, the donors, the protons' places, the shape and the conformation. The lowest forms were then relaxed in B3LYP-D4 by PySCF, in C-PCM water with SMD's radii, with def2-SVP on H to F, def2-TZVP on heavier atoms (less the main groups' f functions), and diffuse functions on N, chalcogens and halogens. They were ranked by their free energy in ωB97M-V, the main method, less 8 kJ/mol for each bound water, which is our estimate of its gain from outer waters. The lowest was given outer waters, as were any close second and any likely form with one or two more bound waters, which may last only among outer ones. The lowest of those was then taken, by that method and the potential's vibrations, or by DFT's own where those were in doubt. It's used in every method. The model with no outer waters uses the form from which that cluster was begun, which needn't be its own lowest. Except under its clusters, a species is described below as it is with no outer waters.", "outer_waters": "The learned potential searched about 250 arrangements of the outer waters on that form, and B3LYP-D4 relaxed the whole of the likeliest cluster in which the solute keeps its protons and ligands. Its vibrations are from one-sided differences of DFT's forces, less the potential's estimate of their anharmonic error. A solute X has the chemical potential of X(H₂O)₁₂, less that of (H₂O)₁₂ at a twelfth of the liquid's concentration. One minimum so stands for the liquid's many arrangements. Bound waters may come off as it relaxes, which leaves more than 12 outer ones, and those further ones are subtracted at water's own chemical potential. The solute's conformation isn't searched again among the waters, so it may keep an inner hydrogen bond that they would really open. A free ligand, or an ion with only water's ligands, usually has the mean of two or three independent searches. Any CCSD(T) value with outer waters is ωB97M-V's, plus what CCSD(T) changes in the reaction without them, in which each proton is for this counted as H₃O⁺ less H₂O. There is none if a species has another form among the waters.", "free_energies": "All methods share the terms for nuclear motion: a rigid rotor with B3LYP-D4's unscaled harmonic vibrations, from differences of its forces, with Grimme's free-rotor entropy for modes under about 100 cm⁻¹. Small imaginary wavenumbers, which waters' nearly free turns often give, count as real. The terms include the spin's multiplicity and the symmetry number, which for a complex and its clusters is that of its donors on the nearest ideal polyhedron, halved if it's chiral and its ligand isn't. A linear complex has the whole molecule's, if that is larger. Other forms, conformers and orbital degeneracy aren't counted. Solutes are at 1 mol/L, and water is the pure liquid.", "energies": "Final energies are single points by PySCF, in the def2-TZVPD basis with density fitting, in SMD's continuum of water at 25 °C, with SMD18's radii for Br and I and at least 2 Å for each metal. Elements past Kr have def2's scalar-relativistic core potentials, and there is no other relativity, no spin–orbit coupling and no counterpoise correction. The second continuum is C-PCM, with 1.2 times the van der Waals radii (1.32 Å for H, and at least 2.4 Å for metals) and no surface tensions. The values in a vacuum are on the same structures. There most ions with two or more negative charges don't bind their last electrons, which only the basis holds in. CCSD(T) is a composite estimate of its basis limit in a vacuum, with ωB97M-V's solvation energy added: Hartree–Fock in quadruple zeta, MP2's correlation extrapolated from triple and quadruple zeta (both by PySCF), and Psi4's DLPNO-CCSD(T) less its local MP2 in triple zeta, with its normal cut-offs, but for a tight one on pairs and looser ones on triples. The bases are jun-cc-pV(n+d)Z for H, B to F and Al to Cl, cc-pwCVnZ for the d block, and aug-cc-pwCVnZ less its highest diffuse shell for the heavier p block, with core potentials from Cu on. The d block's outer cores and the heavier p block's d shells are correlated, and other cores are frozen. On 14 small reactions of ours, the local approximation was 0.014 eV (0.6% of their mean size) from canonical CCSD(T) on average, and at most 0.04 eV (3%), and bound every complex a little too weakly.", "water": "With outer waters, a water molecule's chemical potential is the step from (H₂O)₁₂ to (H₂O)₁₃, by the means of about 16 searches of each. Without them, it's that of one molecule in the continuum, at 55.34 mol/L.", "properties": "Charges, spins and Wiberg's bond orders are of ωB97M-V's orbitals in SMD, in intrinsic atomic orbitals that are built on the free atoms' Hartree–Fock orbitals. The frontier levels are that calculation's too, where the lowest empty one is often a diffuse state, and the dipole is about the centre of mass.", "tests": "Of 464 species that were searched again with twice the starts, 13 came out over 14 kJ/mol lower with outer waters, which is 2.5 powers of ten in a constant, and 13 as much higher. The largest fall was 25 kJ/mol. Of 925 searches of outer waters on ions that had several, 1 ended over 25 kJ/mol above their middle one, or the lower of two. Such a stray is left out, but wouldn't be noticed in a complex with a ligand, which nearly always has only one. In 189 reactions with no outer waters, ωB97M-V/def2-QZVPPD was 2.9 kJ/mol from the main method on average (4.2% of their free energies' mean size). In 189 reactions with no outer waters, ωB97M-V by Psi4 was 0.9 kJ/mol from the main method on average (1.3% of their free energies' mean size).", "runs": "The runs below include those on rival forms, whose warnings needn't apply to the forms that are used."}, "results": [{"model": "with 12 outer waters", "equation": "[Au(H₂O)₄]³⁺ + C₃H₂O₄²⁻ ⇌ [Au(C₃H₃O₄)(OH)(H₂O)₂]⁺ + H₂O", "known_error": "Against 553 binding constants that were measured, or follow from measured constants, ωB97M-V's values with 12 outer waters were 2.5 powers of ten off on average (50% of their mean size), with a mean error of +1.8. The other methods' average misses were: PBE0-D3(BJ) 3.3, r²SCAN-D4 2.9, CCSD(T) 2.5 (on 131). Between like-charged cases that differ only in the ion or the ligand, the 2741 changes were off by 67% of their measured mean size, and 92% of the 1754 of a power of ten or more had the right sign. Within one oxidation state, the 2708 changes were off by 67% of their measured mean size, and 92% of the 1736 of a power of ten or more had the right sign. The check of ωB97M-V, whose marks were 2 powers of ten, 50% and 85%, was missed. For the 172 with a ligand that we class, like this one, as binding by two donors, the mean error was +2.3, with a standard deviation of 1.8. For the 22 with this case's charges, the mean error was +1.6, with a standard deviation of 1.7. For the 6 with this ligand, the mean error was +1.2, with a standard deviation of 2.1. Too few have this ion to give an error for those.", "scatter": "Independent searches of one solute's outer waters scatter by about 6 kJ/mol, which here is a standard deviation of about 1.3 in the value.", "log₁₀ K of binding": {"ωB97M-V": 14.2, "PBE0-D3(BJ)": 14.1, "r²SCAN-D4": 13.9, "CCSD(T)": 18.5}, "agreement": "The 4 methods agree in sign, and span 4.6, or 32% of ωB97M-V's value. They share the structures and the model of the water, whose errors aren't in that spread."}, {"model": "with no outer waters", "equation": "[Au(H₂O)₄]³⁺ + C₃H₂O₄²⁻ ⇌ [Au(C₃H₃O₄)(OH)(H₂O)₂]⁺ + H₂O", "known_error": "Against 553 binding constants that were measured, or follow from measured constants, ωB97M-V's values with no outer waters were 9.3 powers of ten off on average (185% of their mean size), with a mean error of +9.3. The other methods' average misses were: PBE0-D3(BJ) 10.0, r²SCAN-D4 10.1, LC-ωPBE-D3(BJ) 10.4, CCSD(T) 9.1 (on 188). Between like-charged cases that differ only in the ion or the ligand, the 2741 changes were off by 121% of their measured mean size, and 93% of the 1754 of a power of ten or more had the right sign. Within one oxidation state, the 2708 changes were off by 120% of their measured mean size, and 93% of the 1736 of a power of ten or more had the right sign. The check of ωB97M-V, whose marks were 2 powers of ten, 50% and 85%, was missed. For the 172 with a ligand that we class, like this one, as binding by two donors, the mean error was +9.8, with a standard deviation of 4.6. For the 22 with this case's charges, the mean error was +14.4, with a standard deviation of 6.3. For the 6 with this ligand, the mean error was +11.8, with a standard deviation of 3.9. Too few have this ion to give an error for those.", "log₁₀ K of binding": {"ωB97M-V": 43.2, "PBE0-D3(BJ)": 44.6, "r²SCAN-D4": 45.9, "LC-ωPBE-D3(BJ)": 42.6, "CCSD(T)": 47.6}, "agreement": "The 5 methods agree in sign, and span 5.0, or 12% of ωB97M-V's value. They share the structures and the model of the water, whose errors aren't in that spread.", "in_another_continuum": {"ωB97M-V in C-PCM": 68.8}}], "free_energy's_parts_kJ_per_mol": {"ωB97M-V energy in a vacuum": -2964.2, "ωB97M-V SMD solvation": 2706.0, "B3LYP-D4 nuclear motion, with spin and symmetry": 11.7, "total with no outer waters": -246.6, "ωB97M-V change to the model with outer waters": 165.7, "total with 12 outer waters": -80.9}, "species": [{"species": "[Au(H₂O)₄]³⁺", "spin": "singlet", "spins_tried": ["singlet"], "coordination_number": 4, "shape": "square planar", "bonds_to_the_centre": [{"donor": "H₂O", "B3LYP-D4_lengths_Å": [2.005, 2.006, 2.009, 2.01], "ωB97M-V_bond_orders": [0.42, 0.42, 0.41, 0.41]}], "ωB97M-V_charges_e": {"Au": 1.64, "H₂O, on average": 0.34}, "most_positive_proton": {"on": "O", "ωB97M-V_charge_e": 0.486, "B3LYP-D4_bond_length_Å": 0.983}, "ωB97M-V_levels_eV": {"highest filled": -14.018, "lowest empty": -3.319}, "ωB97M-V_dipole_D": 3.9, "ωB97M-V_SMD_solvation_energy_kJ_per_mol": -2178.4, "CCSD_T1_diagnostic": 0.0157, "B3LYP-D4_zero_point_energy_kJ_per_mol": 276.8, "B3LYP-D4_symmetric_stretch_of_the_bonds_to_the_centre_cm⁻¹": 516, "symmetry_number": 8, "searched": {"relaxations by the learned potential": 264, "constitutions ranked by DFT": 4, "forms that DFT began to relax": 7}, "its_clusters_with_outer_waters": [{"hydrogen_bonds_given_to_the_outer_waters": 8, "hydrogen_bonds_taken_from_them": 1, "ωB97M-V_charge_on_them_e": 1.13, "B3LYP-D4_bonds_to_the_centre_Å": {"H₂O": [1.992, 2.002, 2.002, 2.007]}, "ωB97M-V_chemical_potential_less_that_with_no_outer_waters_kJ_per_mol": -177.4}, {"hydrogen_bonds_given_to_the_outer_waters": 8, "hydrogen_bonds_taken_from_them": 0, "ωB97M-V_charge_on_them_e": 1.13, "B3LYP-D4_bonds_to_the_centre_Å": {"H₂O": [1.994, 1.999, 1.999, 2.001]}, "ωB97M-V_chemical_potential_less_that_with_no_outer_waters_kJ_per_mol": -181.1}, {"hydrogen_bonds_given_to_the_outer_waters": 8, "hydrogen_bonds_taken_from_them": 1, "ωB97M-V_charge_on_them_e": 1.11, "B3LYP-D4_bonds_to_the_centre_Å": {"H₂O": [1.993, 2.0, 2.009, 2.01]}, "ωB97M-V_chemical_potential_less_that_with_no_outer_waters_kJ_per_mol": -176.1}]}, {"species": "C₃H₂O₄²⁻", "spin": "singlet", "ωB97M-V_most_negative_donor's_charge_e": -0.79, "ωB97M-V_levels_eV": {"highest filled": -9.178, "lowest empty": 1.145}, "ωB97M-V_dipole_D": 4.65, "ωB97M-V_SMD_solvation_energy_kJ_per_mol": -908.0, "CCSD_T1_diagnostic": 0.0183, "B3LYP-D4_zero_point_energy_kJ_per_mol": 134.9, "symmetry_number": 1, "searched": {"relaxations by the learned potential": 176, "constitutions ranked by DFT": 1, "forms that DFT began to relax": 2}, "its_clusters_with_outer_waters": [{"hydrogen_bonds_given_to_the_outer_waters": 0, "hydrogen_bonds_taken_from_them": 9, "ωB97M-V_charge_on_them_e": -0.65, "ωB97M-V_chemical_potential_less_that_with_no_outer_waters_kJ_per_mol": -29.5}, {"hydrogen_bonds_given_to_the_outer_waters": 0, "hydrogen_bonds_taken_from_them": 9, "ωB97M-V_charge_on_them_e": -0.65, "ωB97M-V_chemical_potential_less_that_with_no_outer_waters_kJ_per_mol": -34.2}, {"hydrogen_bonds_given_to_the_outer_waters": 0, "hydrogen_bonds_taken_from_them": 9, "ωB97M-V_charge_on_them_e": -0.63, "ωB97M-V_chemical_potential_less_that_with_no_outer_waters_kJ_per_mol": -34.3}]}, {"species": "[Au(C₃H₃O₄)(OH)(H₂O)₂]⁺", "spin": "singlet", "spins_tried": ["singlet"], "coordination_number": 4, "shape": "square planar", "opposite_each_other": ["H₂O and OH", "H₂O and carboxyl O of C₃H₃O₄"], "bonds_to_the_centre": [{"donor": "carboxyl O of C₃H₃O₄", "B3LYP-D4_lengths_Å": [1.974], "ωB97M-V_bond_orders": [0.48]}, {"donor": "OH", "B3LYP-D4_lengths_Å": [1.947], "ωB97M-V_bond_orders": [0.6]}, {"donor": "H₂O", "B3LYP-D4_lengths_Å": [2.062, 2.077], "ωB97M-V_bond_orders": [0.3, 0.28]}], "ωB97M-V_charges_e": {"Au": 1.5, "C₃H₃O₄": -0.46, "H₂O, on average": 0.2, "OH": -0.45}, "the_ligands'_movable_protons_are_on": {"carboxyl O": 1}, "most_positive_proton": {"on": "O", "ωB97M-V_charge_e": 0.466, "B3LYP-D4_bond_length_Å": 0.978}, "ωB97M-V_levels_eV": {"highest filled": -10.984, "lowest empty": -1.632}, "ωB97M-V_dipole_D": 7.36, "ωB97M-V_SMD_solvation_energy_kJ_per_mol": -349.7, "CCSD_T1_diagnostic": 0.0175, "B3LYP-D4_zero_point_energy_kJ_per_mol": 346.0, "symmetry_number": 1, "searched": {"relaxations by the learned potential": 220, "constitutions ranked by DFT": 15, "forms that DFT began to relax": 9}, "other_forms": [{"form": "[Au(C₃H₂O₄)(H₂O)₂]⁺", "spin": "singlet", "shape": "square planar", "donors": {"carboxyl O of C₃H₂O₄": 2, "H₂O": 2}, "free_energy_above_it_with_no_outer_waters_kJ_per_mol": {"ωB97M-V": 1.7, "PBE0-D3(BJ)": -3.8, "r²SCAN-D4": -7.8, "LC-ωPBE-D3(BJ)": -3.1}}, {"form": "[Au(C₃H₃O₄)(OH)(H₂O)]⁺", "spin": "singlet", "shape": "square planar", "donors": {"carboxyl O of C₃H₃O₄": 2, "H₂O": 1, "OH": 1}, "the_ligands'_movable_protons_are_on": {"carboxyl O": 1}, "free_energy_above_it_with_no_outer_waters_kJ_per_mol": {"ωB97M-V": 7.6, "PBE0-D3(BJ)": 4.3, "r²SCAN-D4": 3.9, "LC-ωPBE-D3(BJ)": 3.5}}], "B3LYP-D4_harmonic_wavenumbers_cm⁻¹": "32 59 71 91 110 120 152 164 190 197 209 246 256 302 372 408 458 465 502 556 597 611 630 677 719 783 790 869 908 958 974 1022 1084 1160 1184 1263 1303 1381 1405 1589 1616 1710 1732 3079 3149 3160 3663 3679 3721 3734 3737", "B3LYP-D4_atoms_Å": "Au 0.000 0.000 0.000; O -2.735 -3.494 3.665; C -2.198 -2.563 2.894; O -2.680 -2.243 1.817; C -0.947 -1.967 3.509; C -0.475 -0.790 2.681; O 0.099 -1.203 1.561; O -0.674 0.373 2.976; H -1.166 -1.652 4.538; H -0.182 -2.759 3.542; O -0.083 1.098 -1.743; O -1.958 -0.647 -0.248; O 1.846 0.590 0.182; H -3.535 -3.863 3.241; H 0.493 1.887 -1.711; H -0.982 1.418 -1.953; H -2.241 -1.230 0.517; H -2.591 0.095 -0.282; H 2.183 0.217 1.016", "its_clusters_with_outer_waters": [{"hydrogen_bonds_given_to_the_outer_waters": 5, "hydrogen_bonds_taken_from_them": 3, "ωB97M-V_charge_on_them_e": 0.47, "B3LYP-D4_bonds_to_the_centre_Å": {"carboxyl O of C₃H₃O₄": [1.992], "OH": [1.96], "H₂O": [2.019, 2.059]}, "ωB97M-V_chemical_potential_less_that_with_no_outer_waters_kJ_per_mol": -54.2}], "the_first_cluster's_B3LYP-D4_atoms_Å": "Au 0.000 0.000 0.000; O -3.715 -3.449 2.779; C -3.004 -2.516 2.195; O -3.139 -2.208 1.013; C -2.007 -1.860 3.135; C -1.318 -0.719 2.421; O -0.412 -1.148 1.575; O -1.647 0.452 2.568; H -2.539 -1.497 4.025; H -1.283 -2.627 3.449; O 0.462 1.095 -1.632; O -1.822 -0.581 -0.763; O 1.737 0.548 0.724; H -4.374 -3.884 2.136; H 0.224 2.063 -1.396; H -0.065 0.852 -2.499; H -2.286 -1.170 -0.107; H -2.439 0.265 -0.906; H 1.679 0.463 1.712; O -2.684 2.542 -3.481; H -2.193 3.399 -3.365; H -3.401 2.720 -4.108; O -1.738 -1.873 -3.275; H -1.837 -1.570 -2.348; H -2.640 -2.066 -3.573; O -0.132 3.463 -0.817; H 0.691 3.607 -0.292; H -0.826 3.229 -0.144; O 1.085 3.414 3.299; H 1.667 3.918 3.890; H 1.512 3.461 2.406; O -1.401 4.592 2.982; H -1.273 5.506 2.687; H -0.490 4.240 3.134; O -1.232 4.762 -2.953; H -0.748 4.389 -2.175; H -0.548 4.933 -3.619; O 1.602 0.662 3.471; H 1.418 1.629 3.525; H 2.470 0.551 3.887; O -0.748 0.628 -3.806; H -1.500 1.269 -3.793; H -1.156 -0.270 -3.750; O -1.999 2.785 1.026; H -1.781 1.964 1.515; H -1.899 3.506 1.697; O -3.264 1.448 -1.051; H -3.088 1.881 -1.925; H -2.939 2.073 -0.365; O 2.069 3.239 0.762; H 2.023 2.248 0.674; H 2.975 3.492 0.531; O -5.464 -4.612 1.236; H -5.288 -5.564 1.149; H -5.438 -4.272 0.326"}], "run_times": ["a search by a learned potential (OrbMol-v2, with a cheap continuum), with single points by B3LYP-D4 in C-PCM water in PySCF, 3 runs (3 to 13 atoms): 18 to 87 s each on 8 vCPUs (AMD EPYC, Intel Xeon).", "relaxation of the likeliest forms by B3LYP-D4 in C-PCM water, in PySCF, 3 runs (3 to 13 atoms): 17 to 356 s each on 4 vCPUs (AMD EPYC).", "a search by a learned potential (OrbMol-v2, with a cheap continuum), with single points and forces by B3LYP-D4 in C-PCM water in PySCF (16 atoms): 75 s on 8 vCPUs (Intel Xeon).", "relaxation of the likeliest forms by B3LYP-D4 in C-PCM water, in PySCF, 4 runs (16 to 19 atoms): 182 to 766 s each on 8 vCPUs (AMD EPYC, Intel Xeon).", "vibrations by B3LYP-D4 in C-PCM water, in PySCF, 3 runs (3 to 13 atoms): 5 to 308 s each on 4 vCPUs (AMD EPYC).", "def2-TZVPD single points in PySCF, in four functionals in SMD water, and in ωB97M-V also in C-PCM and a vacuum, 11 runs (3 to 19 atoms): 11 to 827 s each on 4 vCPUs (AMD EPYC, Intel Xeon).", "a search of outer waters by a learned potential (OrbMol-v2, with a cheap continuum), 7 runs (45 to 55 atoms): 633 to 1,084 s each on 32 vCPUs (AMD EPYC, Intel Xeon).", "relaxation with outer waters by B3LYP-D4 in C-PCM water, in PySCF, 7 runs (45 to 55 atoms): 677 to 1,092 s each on 16 vCPUs (AMD EPYC, Intel Xeon).", "vibrations with outer waters by B3LYP-D4 in C-PCM water, in PySCF, 11 runs (45 to 55 atoms): 932 to 3,061 s each on 32 vCPUs (AMD EPYC, Intel Xeon).", "def2-TZVPD single points in PySCF, in three functionals in SMD water, 6 runs (45 to 49 atoms): 601 to 1,181 s each on 16 vCPUs (AMD EPYC).", "a search by a learned potential (OrbMol-v2, with a cheap continuum), with single points and forces by B3LYP-D4 in C-PCM water in PySCF (22 atoms): 306 s on 16 vCPUs (AMD EPYC).", "vibrations by B3LYP-D4 in C-PCM water, in PySCF, 4 runs (16 to 19 atoms): 229 to 352 s each on 16 vCPUs (AMD EPYC, Intel Xeon).", "def2-TZVPD single points in PySCF, in three functionals in SMD water (55 atoms): 1,109 s on 32 vCPUs (AMD EPYC)."]}